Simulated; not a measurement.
{"formula": "Na2CaZnAs2", "space_group": "Pmc2_1", "property": "Bader charges", "method": {"name": "r²SCAN, with Bader's analysis of the density", "program": "our DFT code", "known_error": "In our tests on over 100 crystals, our DFT code's and VASP's mean charges of an element differed by 0.01 e in the median, and by about 0.3 e at most, in perchlorates, where our DFT code's match a calculation with all the electrons."}, "notes": ["Sites are numbered by element in the order of the structure's list, and are given only where an element's atoms differ by 0.05 e or more.", "A Bader charge is not an oxidation state: in a salt it's usually smaller, and in an alloy it also counts how the atoms share the space.", "Our own script averages the atoms' charges, and gives any maximum of the density on a bond between two like atoms of a non-metal or metalloid to those atoms."], "values": {"mean_charges_e": {"Na": 0.8, "Ca": 1.41, "Zn": 0.34, "As": -1.68}, "charges_of_unlike_sites_e": {"As1": -1.63, "As2": -1.73}, "mean_basin_volumes_Å3": {"Na": 10.2, "Ca": 14.1, "Zn": 17.4, "As": 39.7}}, "structure": {"cell": {"a": 4.299, "b": 8.375, "c": 7.299}, "sites": [["Na", "2a", 0, 0.1624, 0], ["Na", "2b", 0.5, 0.0844, 0.3259], ["Ca", "2a", 0, 0.4469, 0.3575], ["Zn", "2b", 0.5, 0.3176, 0.7004], ["As", "2a", 0, 0.1727, 0.6104], ["As", "2b", 0.5, 0.3846, 0.0696]], "relaxed_in": "r²SCAN", "starting_structure": "a calculated one from the Alexandria database"}, "ground_state": {"method": "r²SCAN", "program": "our DFT code", "energy_above_hull_meV_per_atom": 0, "magnetic_order": "none"}, "notes_on_the_results": {"notes": ["The remaining notes are on the crystal's structure and ground state.", "At its size, the gap in r²SCAN is typically 20 to 40% too narrow, by our tests, and can be under half the real one."]}, "run_times": {"this_property": ["Our DFT code, r²SCAN single point with Bader charges (12 atoms, 144 k-points): 28 s on 4 vCPUs (Intel Xeon)."]}}